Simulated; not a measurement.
{"formula": "Sr2LaTaN4", "space_group": "Pmn2_1", "property": "Seebeck coefficient against doping and temperature", "of": {"carriers": "electrons"}, "method": {"name": "Boltzmann equation at a constant relaxation time, on HSE06's bands with spin–orbit coupling, as our own script fitted them to its levels and r²SCAN's", "program": "The DFT code and BoltzTraP2 26.3.1", "known_error": "In our only tests with gaps over 1 eV in r²SCAN, on three oxides and TiCoSb, whose gaps reach 2.2 eV, it fell short of all 14 measured coefficients, typically by a third."}, "notes": ["BoltzTraP2 interpolated the bands from 154 k-points that symmetry leaves distinct, and misses further points near the edges by about 1 meV.", "Each mass is that of one parabolic band with as many electrons and the same conductivity or Seebeck coefficient.", "The values without an axis are for grains of all orientations side by side.", "While one sign of carrier conducts, the coefficient depends on how the relaxation time changes with energy, and not on its length. The second set of values has scattering in proportion to the density of states, which in doped crystals missed measurements by more, nearly always falling short, and sometimes had the wrong sign.", "The highest power factor is sought among the dopings of 10¹⁷ to 10²¹ per cm³ that give the coefficient the carriers' own sign, and leave the Fermi level within 0.5 eV of the gap.", "Doping only moves the Fermi level in the static crystal's bands, which is crude at 10²¹ per cm³. Phonon drag and polarons are left out, and whether the crystal can be so doped or so heated isn't calculated.", "The remaining notes are on the crystal's structure and ground state.", "The gap in r²SCAN is typically 20 to 30% too narrow, by our tests."], "values": {"net_doping_per_cm3": [1e+18, 1e+19, 1e+20, 1e+21], "seebeck_coefficient_microvolt_per_K": {"300 K": [-512, -316, -144, -39], "600 K": [-610, -412, -222, -71], "900 K": [-662, -464, -270, -99]}, "seebeck_coefficient_with_scattering_by_density_of_states_microvolt_per_K": {"300 K": [-453, -259, -98, -22], "600 K": [-549, -353, -169, -36], "900 K": [-603, -405, -214, -50]}, "seebeck_coefficient_by_axis_microvolt_per_K": {"a": {"300 K": [-524, -329, -157, -38], "600 K": [-626, -428, -236, -68], "900 K": [-672, -474, -278, -92]}, "b": {"300 K": [-508, -313, -140, -35], "600 K": [-600, -402, -211, -59], "900 K": [-647, -449, -254, -81]}, "c": {"300 K": [-508, -313, -140, -41], "600 K": [-608, -411, -222, -77], "900 K": [-666, -468, -274, -110]}}, "conductivity_over_relaxation_time_1e18_per_ohm_m_s": {"300 K": [0.031, 0.31, 3.2, 30], "600 K": [0.032, 0.32, 3.2, 29], "900 K": [0.031, 0.31, 3.1, 27]}, "conductivity_over_relaxation_time_by_axis_1e18_per_ohm_m_s": {"a": {"300 K": [0.018, 0.18, 2.0, 25], "600 K": [0.021, 0.21, 2.2, 23], "900 K": [0.022, 0.22, 2.2, 21]}, "b": {"300 K": [0.027, 0.27, 2.7, 20], "600 K": [0.026, 0.26, 2.6, 20], "900 K": [0.024, 0.24, 2.3, 18]}, "c": {"300 K": [0.047, 0.47, 4.8, 46], "600 K": [0.047, 0.47, 4.7, 45], "900 K": [0.046, 0.46, 4.6, 43]}}, "fermi_level_above_the_conduction_band_bottom_eV": {"300 K": [-0.09, -0.02, 0.06, 0.29], "600 K": [-0.23, -0.11, 0.03, 0.28], "900 K": [-0.4, -0.22, -0.02, 0.26]}, "conductivity_mass_in_electron_masses": {"300 K": [0.92, 0.92, 0.89, 0.92], "600 K": [0.89, 0.89, 0.89, 0.96], "900 K": [0.92, 0.92, 0.92, 1.0]}, "seebeck_mass_in_electron_masses": {"300 K": [1.2, 1.2, 1.2, 1.3], "600 K": [1.2, 1.2, 1.2, 1.2], "900 K": [1.2, 1.2, 1.2, 1.2]}, "highest_power_factor_over_relaxation_time_1e10_W_per_m_K2_s": {"300 K": 6.9, "600 K": 19, "900 K": 31}, "doping_at_that_power_factor_per_cm3": {"300 K": 2e+20, "600 K": 3e+20, "900 K": 4e+20}, "seebeck_coefficient_at_that_power_factor_microvolt_per_K": {"300 K": -109, "600 K": -138, "900 K": -153}, "gap_of_these_bands_eV": 2.77}, "structure": {"cell": {"a": 7.745, "b": 7.073, "c": 5.701}, "sites": [["Sr", "4b", 0.2449, 0.167, 0], ["La", "2a", 0, 0.3609, 0.4941], ["Ta", "2a", 0, 0.6735, 0.9721], ["N", "2a", 0, 0.405, 0.0621], ["N", "2a", 0, 0.6662, 0.6345], ["N", "4b", 0.2183, 0.8053, 0.0495]], "relaxed_in": "r²SCAN", "starting_structure": "a calculated one from the Alexandria database"}, "ground_state": {"method": "r²SCAN", "program": "dft", "energy_above_hull_meV_per_atom": 18, "magnetic_order": "none"}, "notes_on_the_results": {"notes": ["The bands are r²SCAN's, corrected by a fit to HSE06's own levels at 38 k-points. Near the edges the fit misses a point that is left out of it by about 4 meV, on average.", "The bands have a gap of 2.77 eV, against a gap of 2.14 eV in r²SCAN with spin–orbit coupling. HSE06 places f bands only roughly, so these results would be unreliable if the narrow f bands of La lay near a band edge, which this calculation doesn't tell.", "Within 0.3 eV of their bottom, the conduction bands have minima at the zone-boundary point k = (0, 0.5, 0) (one valley) and at Γ (one valley, 0.07 eV higher). Here k is in the reciprocal axes of the conventional cell. Valleys with a barrier of under 15 meV between them count as one."]}, "run_times": {"this_property": ["r²SCAN+SOC single point with band energies, 5 runs (16 atoms, 36 k-points): from 40 s (bands at 30 k-points) to 95 s (bands at 92 k-points) on 16 vCPUs (Intel Xeon), summing to 4.7 min.", "Gaussian-process model of a hybrid's correction to the bands, 3 runs: 2 s each on 4 vCPUs (AMD EPYC), summing to 6 s.", "HSE06+SOC single point with band energies, 3 runs (16 atoms, 3×3×3 k-mesh, light settings): from 2.3 min to 2.8 min (both of those: bands at 9 k-points) on 32 vCPUs (Intel Xeon), summing to 7.8 min.", "BoltzTraP2, band interpolation and Boltzmann transport (16 atoms, 28 bands, 154 irreducible k-points): 5 s on 4 vCPUs (AMD EPYC).", "BoltzTraP2, band interpolation and search for valleys (16 atoms, 28 bands, 154 irreducible k-points): 3 s on 4 vCPUs (AMD EPYC).", "Together these used 5.4 vCPU-hours."]}}